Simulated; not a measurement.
{"formula": "GeS2", "space_group": "Fdd2", "property": "Seebeck coefficient against doping and temperature", "of": {"carriers": "electrons"}, "method": {"name": "Boltzmann equation at a constant relaxation time, on r²SCAN's bands with spin–orbit coupling and without rVV10", "program": "The DFT code and BoltzTraP2 26.3.1", "known_error": "In our only tests with gaps over 1 eV in r²SCAN, on three oxides and TiCoSb, whose gaps reach 2.2 eV, it fell short of all 14 measured coefficients, typically by a third. Our checks add no k-points between the lines that a note describes, so a value can occasionally be off by several times what they show, above all where many bands cross near an edge, as in a supercell."}, "notes": ["Each mass is that of one parabolic band with as many electrons and the same conductivity or Seebeck coefficient.", "The values without an axis are for grains of all orientations side by side.", "While one sign of carrier conducts, the coefficient depends on how the relaxation time changes with energy, and not on its length. The second set of values has scattering in proportion to the density of states, which in doped crystals missed measurements by more, nearly always falling short, and sometimes had the wrong sign.", "The highest power factor is sought among the dopings of 10¹⁷ to 10²¹ per cm³ that give the coefficient the carriers' own sign, and leave the Fermi level within 0.5 eV of the gap.", "Doping only moves the Fermi level in the static crystal's bands, which is crude at 10²¹ per cm³. Phonon drag and polarons are left out, and whether the crystal can be so doped or so heated isn't calculated.", "The remaining notes are on the crystal's structure and ground state.", "The gap in r²SCAN+rVV10 is typically 20 to 30% too narrow, by our tests."], "structure": {"cell": {"a": 11.762, "b": 22.524, "c": 6.885}, "sites": [["Ge", "8a", 0, 0, 0], ["Ge", "16b", 0.1243, 0.1124, 0.2664], ["S", "16b", 0.0497, 0.4258, 0.3032], ["S", "16b", 0.0595, 0.3716, 0.8175], ["S", "16b", 0.0908, 0.2712, 0.4115]], "relaxed_in": "r²SCAN+rVV10", "starting_structure": "a calculated one from the Materials Project"}, "values": {"net_doping_per_cm3": [1e+18, 1e+19, 1e+20, 1e+21], "seebeck_coefficient_microvolt_per_K": {"300 K": [-633, -435, -239, -62], "600 K": [-701, -503, -305, -121], "900 K": [-744, -545, -347, -157]}, "seebeck_coefficient_with_scattering_by_density_of_states_microvolt_per_K": {"300 K": [-618, -421, -231, -43], "600 K": [-681, -483, -285, -87], "900 K": [-712, -514, -315, -118]}, "seebeck_coefficient_by_axis_microvolt_per_K": {"a": {"300 K": [-645, -447, -250, -75], "600 K": [-719, -520, -323, -139], "900 K": [-762, -563, -365, -172]}, "b": {"300 K": [-620, -421, -225, -35], "600 K": [-673, -475, -276, -85], "900 K": [-710, -512, -314, -124]}, "c": {"300 K": [-634, -436, -242, -66], "600 K": [-705, -507, -309, -120], "900 K": [-744, -545, -347, -153]}}, "conductivity_over_relaxation_time_1e18_per_ohm_m_s": {"300 K": [0.015, 0.15, 1.5, 14], "600 K": [0.014, 0.14, 1.4, 14], "900 K": [0.014, 0.14, 1.4, 13]}, "conductivity_over_relaxation_time_by_axis_1e18_per_ohm_m_s": {"a": {"300 K": [0.018, 0.18, 1.8, 20], "600 K": [0.019, 0.19, 1.9, 21], "900 K": [0.02, 0.2, 2.0, 21]}, "b": {"300 K": [0.016, 0.16, 1.6, 11], "600 K": [0.013, 0.13, 1.3, 9.8], "900 K": [0.011, 0.11, 1.1, 8.6]}, "c": {"300 K": [0.011, 0.11, 1.1, 11], "600 K": [0.011, 0.11, 1.1, 11], "900 K": [0.01, 0.1, 1.0, 9.9]}}, "fermi_level_above_the_conduction_band_bottom_eV": {"300 K": [-0.13, -0.07, 0.0, 0.12], "600 K": [-0.31, -0.19, -0.06, 0.11], "900 K": [-0.5, -0.32, -0.14, 0.08]}, "conductivity_mass_in_electron_masses": {"300 K": [1.9, 1.9, 1.9, 2.0], "600 K": [2.0, 2.0, 2.0, 2.1], "900 K": [2.1, 2.1, 2.1, 2.2]}, "seebeck_mass_in_electron_masses": {"300 K": [3.0, 2.9, 2.9, 2.1], "600 K": [2.5, 2.5, 2.5, 2.3], "900 K": [2.3, 2.3, 2.3, 2.2]}, "highest_power_factor_over_relaxation_time_1e10_W_per_m_K2_s": {"300 K": 9.7, "600 K": 21, "900 K": 32}, "doping_at_that_power_factor_per_cm3": {"300 K": 2e+20, "600 K": 6e+20, "900 K": 9e+20}, "seebeck_coefficient_at_that_power_factor_microvolt_per_K": {"300 K": -169, "600 K": -156, "900 K": -163}, "gap_of_these_bands_eV": 2.74}, "ground_state": {"method": "r²SCAN+rVV10", "program": "dft", "energy_above_hull_meV_per_atom": 6, "magnetic_order": "none"}, "notes_on_the_results": {"notes": ["The bands have a gap of 2.74 eV, against a gap of 2.74 eV without spin–orbit coupling.", "Within 0.3 eV of their bottom, the conduction bands have minima at a point near k = (0, 0.5, 0.17) (4 valleys, in one spin–orbit branch), at a point near k = (0.01, 0.46, 0.15) (2 valleys, in one spin–orbit branch, 0.01 eV higher), at Γ (one valley, 0.17 eV higher) and at a point near k = (0.24, 0.01, 0.26) (4 valleys, 0.23 eV higher). Here k is in the reciprocal axes of the conventional cell. Valleys with a barrier of under 15 meV between them count as one. Where the coupling parts the spins, a valley that is named for a point may lie beside it. Where two bands cross, the interpolation can make the crossing look like a valley.", "The sums count the calculated bands' states within 1.2 eV of the band edges, with BoltzTraP2's limit on the Fermi function's argument (fd._FD_XMAX) set to 60. For the second set, our script finds the mean squared velocity at each energy in bins of 0.005 meV, on up to eight randomly shifted k-meshes.", "BoltzTraP2 interpolated the bands from 563 k-points that symmetry leaves distinct, and misses further points near the edges by about 1 meV. The crystal's lattice planes lie up to 11.3 Å apart, so each k-point near a band edge was put on a line of 16 across the zone, at right angles to those planes. As a check, the sums were repeated with lines of half as many, and with a Fourier series that is smoother from one line to the next, each time with other random shifts. That changes the given tables of Seebeck coefficients and conductivities by 2% or less, with a coefficient's size taken as at least 86 μV/K and at most 500.", "The remaining notes are on the crystal's structure and ground state.", "The crystal's relaxation began in space group Pc with 36 atoms in the primitive cell, and ended within 0.03 Å of the higher symmetry of space group Fdd2.", "The crystal lies 6 meV per atom above another structure of this formula, a measured one (COD 1528803) in space group I-42d."]}, "run_times": {"this_property": ["r²SCAN single point, 2 runs (18 atoms): 14 s (20 k-points) and 30 s (96 k-points) on 4 vCPUs (AMD EPYC).", "r²SCAN single point with band energies, 2 runs (18 atoms, 20 k-points): 13 s (bands at 37 k-points) and 17 s (bands at 55 k-points) on 16 vCPUs (AMD EPYC).", "r²SCAN single point with band energies (18 atoms, 20 k-points, bands at 20 k-points): 24 s on 4 vCPUs (AMD EPYC).", "r²SCAN+SOC single point with band energies, 3 runs (18 atoms, 20 k-points): from 47 s (bands at 27 k-points) to 70 s (bands at 116 k-points) on 16 vCPUs, summing to 2.8 min.", "r²SCAN+SOC single point with band energies, 2 runs (18 atoms, 20 k-points, bands at 223 k-points): 4.7 to 8.6 min each on 16 vCPUs (Intel Xeon).", "BoltzTraP2, band interpolation and Boltzmann transport, 3 runs (18 atoms, 36 bands): from 42 s (305 irreducible k-points) to 48 s (563 irreducible k-points) on 4 vCPUs (AMD EPYC), summing to 2.2 min.", "BoltzTraP2, band interpolation and search for valleys (18 atoms, 36 bands, 123 irreducible k-points): 3 s on 4 vCPUs (Intel Xeon).", "Together these used 4.6 vCPU-hours."]}}